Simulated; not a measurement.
{"series": "Exchange of acac in Fe(acac)3 with a co-reactant, in the gas", "what_changes": "the co-reactant", "about": "These values are gathered from the members' own records, and the series may have further members that aren't given here. A pair of members is compared in the methods that have both. The methods disagree on it if two put it in opposite orders, each by more than any stated margin, and it's otherwise too close to tell if one is within that margin. Signs are counted likewise. A percentage is null where the mean size is within the margin. Agreement between methods doesn't show that they're right.", "quantities": [{"quantity": "the reaction's enthalpy at 298 K, in kJ/mol", "methods_and_checks": ["Single points, in Gaussian bases, on PBE0-D3(BJ) structures, with shared vibrational and spin–orbit terms. CCSD(T) is in a triple-zeta basis, with MP2's correction to quadruple zeta. A member may never have been made. The check that follows covers only the members that are marked as within it. On 30 measured exchange enthalpies (nearly all the mean, per ligand, of replacing all of a centre's halides, methyls or hydrides with HF or water), ωB97M-V is off by a mean of 5 kJ/mol (11%), and passes the marks that were set beforehand."], "members": [{"member": "HF, which leaves F on the centre and gives H–acac", "note": "The methods disagree on the spin of Fe(acac)3: the doublet is lower in ωB97M(2). Every value is for the sextet. ", "ωB97M-V": 11.7, "PBE0-D3(BJ)": 4.1}, {"member": "NH3, which leaves NH2 on the centre and gives H–acac", "note": "The methods disagree on the spin of Fe(acac)3: the doublet is lower in ωB97M(2). Every value is for the sextet. ", "ωB97M-V": 96.0, "PBE0-D3(BJ)": 85.9, "r²SCAN-D4": 93.6, "ωB97M(2)": 96.1}, {"member": "H2O, which leaves OH on the centre and gives H–acac", "note": "The methods disagree on the spin of Fe(acac)3: the doublet is lower in ωB97M(2). Every value is for the sextet. ", "ωB97M-V": 60.2, "PBE0-D3(BJ)": 51.5, "r²SCAN-D4": 54.2, "ωB97M(2)": 60.1}]}, {"quantity": "the saddle point's enthalpy over the separate reactants at 298 K, in kJ/mol", "methods_and_checks": ["Single points, in Gaussian bases, on PBE0-D3(BJ) structures, with shared vibrational and spin–orbit terms. CCSD(T) is in a triple-zeta basis, with MP2's correction to quadruple zeta. A member may never have been made. The check that follows covers only the members that are marked as within it. A check on 9 measured activation energies (of β-hydride elimination from alkyls of B, Al and Ga, and of the decay of SiH4, Si2H6 and GeH4) missed its marks, as only 5 gave a saddle in PBE0. With ωB97M-V added for such saddles, 9 of the same cases give one, and ωB97M-V is off by a mean of 10 kJ/mol (6.3%), and most on Si2H6, whose saddle lies under its products. Its changes between like molecules are 83% off, and too few are clear for a verdict. Any complex of the two reactants isn't calculated here. Where a Lewis acid meets a base such as NH3 or H2O, the barrier from their complex can be higher by 100 kJ/mol or more."], "members": [{"member": "HF, which leaves F on the centre and gives H–acac", "note": "PBE0-D3(BJ) gave no saddle here that could be followed down to both sides, so for this barrier the structures and vibrations of the saddle and the reactants are ωB97M-V's. The methods disagree on the spin of Fe(acac)3: the doublet is lower in ωB97M(2). Every value is for the sextet.", "ωB97M-V": 30.8, "PBE0-D3(BJ)": 27.8, "r²SCAN-D4": 19.3, "ωB97M(2)": 37.5}, {"member": "NH3, which leaves NH2 on the centre and gives H–acac", "note": "In enthalpy the saddle lies below the separate products, so parting those takes more than this barrier. The methods disagree on the spin of Fe(acac)3: the doublet is lower in ωB97M(2). Every value is for the sextet. ", "ωB97M-V": 81.2, "PBE0-D3(BJ)": 64.3, "r²SCAN-D4": 68.5, "ωB97M(2)": 83.4}], "agreement": {"margin": 4.0, "all methods": {"on_each_member's_sign": {"disagree": 0}, "on_each_pair's_order": {"agree": 1, "disagree": 0}}, "PBE0-D3(BJ) against ωB97M-V": {"on_each_member's_sign": {"disagree": 0}, "on_each_pair's_order": {"agree": 1, "disagree": 0}, "mean_difference": -9.95, "mean_absolute_difference_as_percent_of_the_mean_size": 17.8, "mean_absolute_difference_in_changes_between_members_as_percent_of_their_mean_size": 27.6}, "r²SCAN-D4 against ωB97M-V": {"on_each_member's_sign": {"disagree": 0}, "on_each_pair's_order": {"agree": 1, "disagree": 0}, "mean_difference": -12.1, "mean_absolute_difference_as_percent_of_the_mean_size": 21.6, "mean_absolute_difference_in_changes_between_members_as_percent_of_their_mean_size": 2.4}, "ωB97M(2) against ωB97M-V": {"on_each_member's_sign": {"disagree": 0}, "on_each_pair's_order": {"agree": 1, "disagree": 0}, "mean_difference": 4.45, "mean_absolute_difference_as_percent_of_the_mean_size": 7.9, "mean_absolute_difference_in_changes_between_members_as_percent_of_their_mean_size": 8.9}}}]}